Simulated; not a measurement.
{"formula": "CuGeO3", "space_group": "P2_1/c", "property": "dielectric response", "method": {"name": "r²SCAN finite displacements for the vibrations and the Born charges, by forces and Berry phases, and HSE06 perturbation theory for the electronic permittivity, at 0 K, in its magnetic order", "program": "dft", "known_error": "In our tests of this method on magnetic insulators in which HSE06 gave a value, most of them with a U, the electronic permittivity was typically 5% from the measured one (12 crystals, whose mean errors reached 10%), and the static one typically 7% (15, many measured at room temperature, whose mean errors reached 21%)."}, "notes": ["Perturbation theory here doesn't take r²SCAN with spin, so the electronic permittivity is HSE06's, on the same structure.", "The indices and the reflectance, at normal incidence, hold well below the gap and above the vibrations, and the polarisability is by Clausius and Mossotti's relation. A single permittivity is a mean over directions, and the single index and the reflectance follow from the mean electronic permittivity. The principal indices are listed lowest first, and the birefringence is their spread.", "Tensors have x along a and y in the plane of a and b, and a Born tensor is that of the atom at its site's listed position, with a row for each direction of the field. An element's sites are numbered in the structure's order.", "The listed frequencies are harmonic, at Γ and transverse, with each degenerate set given once. Stability away from Γ wasn't calculated.", "The remaining notes are on the crystal's structure and ground state.", "A real form can lie above another if it is made at high pressure or temperature. DFT can also misrank two forms, as r²SCAN puts rutile above anatase, and hcp Co above bcc.", "r²SCAN can choose the wrong magnetic order, or give one to a crystal that really has none."], "caution": "Some of these results are doubtful; see the notes after them.", "values": {"static_permittivity": 10.8, "electronic_permittivity": 4.11, "ionic_permittivity": 6.7, "refractive_index": 2.03, "principal_refractive_indices": [1.985, 2.005, 2.088], "birefringence": 0.103, "reflectance_below_the_gap": 0.115, "electronic_polarisability_Å3_per_formula_unit": 6.2, "static_permittivity_tensor": [[9.78, 0, -0.34], [0, 13.3, 0], [-0.34, 0, 9.34]], "electronic_permittivity_tensor": [[4.16, 0, 0.17], [0, 3.94, 0], [0.17, 0, 4.22]], "born_charges_e": [{"site": "Cu1", "mean": 2.02, "tensor": [[2.24, -0.45, 0.41], [-0.52, 1.7, 0.26], [0.39, 0.34, 2.11]]}, {"site": "Cu2", "mean": 1.96, "tensor": [[2.27, 0.21, 0.02], [0.16, 1.37, -0.24], [0.09, -0.17, 2.26]]}, {"site": "Ge", "mean": 3.97, "tensor": [[3.69, -0.52, 0.05], [-0.22, 4.42, -0.1], [0.12, -0.26, 3.8]]}, {"site": "O1", "mean": -1.83, "tensor": [[-2.12, -0.36, -0.01], [-0.48, -1.53, 0.02], [-0.1, -0.1, -1.85]]}, {"site": "O2", "mean": -2.06, "tensor": [[-1.91, -0.24, 0.02], [-0.33, -1.79, -0.34], [0.05, -0.32, -2.48]]}, {"site": "O3", "mean": -2.07, "tensor": [[-1.91, -0.09, -0.28], [-0.22, -2.64, 0.03], [-0.31, -0.05, -1.66]]}], "infrared_active_frequencies_cm-1": [99, 113, 140, 145, 153, 165, 170, 194, 196, 221, 233, 246, 268, 280, 290, 297, 326, 348, 354, 376, 397, 502, 511, 546, 553, 594, 595, 643, 653, 686, 730, 754, 771], "permittivity_that_each_adds": [0.01, 0.16, 0.18, 0.0, 0.0, 0.03, 0.24, 0.02, 0.04, 0.07, 0.8, 0.37, 0.63, 0.19, 0.64, 0.73, 0.03, 0.17, 0.1, 0.18, 0.05, 0.21, 0.16, 0.78, 0.04, 0.29, 0.05, 0.21, 0.08, 0.14, 0.01, 0.0, 0.07], "other_optical_frequencies_cm-1": [142, 162, 179, 196, 241, 253, 285, 293, 299, 379, 383, 400, 479, 487, 511, 538, 540, 580, 615, 635, 667, 751, 751, 756], "highest_polar_longitudinal_frequency_cm-1": 816}, "measured": ["Measured on CuGeO3 (Pmma): electronic permittivity 3 (along y, axis labelled y in source).", "Measured on CuGeO3 (Pmma): electronic permittivity 3.5 (along x, axis labelled x in source).", "Measured on CuGeO3 (orthorhombic, Pmma): highest zone-centre phonon 880 cm⁻¹ (powder, 300 K, FT-Raman spectroscopy).", "Measured on CuGeO3 (Pmma): highest zone-centre phonon 879 cm⁻¹ (Raman scattering)."], "structure": {"cell": {"a": 4.854, "b": 6.745, "c": 6.254, "beta": 93.64}, "sites": [["Cu", "2a", 0, 0, 0], ["Cu", "2c", 0, 0, 0.5], ["Ge", "4e", 0.4966, 0.2026, 0.2534], ["O", "4e", 0.1517, 0.1133, 0.2541], ["O", "4e", 0.3286, 0.697, 0.5004], ["O", "4e", 0.3421, 0.0449, 0.6837]], "relaxed_in": "r²SCAN", "starting_structure": "a calculated one from the Materials Project"}, "ground_state": {"method": "r²SCAN", "program": "dft", "energy_above_hull_meV_per_atom": 80, "magnetic_order": "antiferromagnetic", "kind_of_order_is_decided_in_this_method": false}, "notes_on_the_results": {"notes": ["Of the 6.70 that the ions add to the mean permittivity, 0.80 comes from the vibration at 233 cm⁻¹ (kinetic energy 43% Cu, 32% O and 25% Ge), 0.78 from that at 546 cm⁻¹ (76% O and 22% Ge) and 0.73 from that at 297 cm⁻¹ (70% O and 24% Ge). The lowest vibration that adds 0.1 or more is at 113 cm⁻¹ (91% Cu), and adds 0.16. The polar vibrations' mean frequency, weighted by what each adds and taken over inverse squares, is 269 cm⁻¹.", "The lowest optical vibration's kinetic energy is 91% Cu, and the highest one's 93% O.", "Where the gap without exact exchange is narrow or closed, as it is here, HSE06's electronic permittivity can be far off.", "The structure's symmetry forbids piezoelectricity.", "For comparison, the crystal was relaxed again and calculated wholly in PBEsol, with a U of 7 eV on Cu. Its volume there is 0.5% larger. That gives a mean electronic permittivity of 5.26 and a static one of 12.9, with the lowest vibration at 86 cm⁻¹. That relaxation, and any run in PBEsol with phonons or Berry phases, count in this record's times, but not in its values.", "The remaining notes are on the crystal's structure and ground state.", "Another structure of this formula, a measured one (COD 1539510) in space group Pmma, lies 44 meV per atom below the crystal.", "The magnetic order is undecided, since the lowest states are too close to rank with confidence.", "Without a U, the gap in r²SCAN of a compound with moments on an open d shell can be several times too narrow."]}, "run_times": {"this_property": ["r²SCAN finite-difference Γ-point phonons with their ground state (40 atoms, 60 k-points, spin-polarised): 96 min on 16 vCPUs (AMD EPYC).", "r²SCAN single point with Berry-phase polarisation, 31 runs (40 atoms, 144 k-points, spin-polarised): 6.0 to 12 min each on 16 vCPUs (AMD EPYC), summing to 5.6 h.", "HSE06 single point (40 atoms, 24 k-points, spin-polarised): 96 s on 16 vCPUs (AMD EPYC).", "HSE06 DFPT permittivity and Born charges with their ground state (40 atoms, 24 k-points, spin-polarised): 55 min on 32 vCPUs (AMD EPYC).", "PBEsol+U single point, 2 runs (40 atoms, 24 k-points, spin-polarised): 25 to 32 s each on 4 vCPUs (AMD EPYC).", "PBEsol+U single point (40 atoms, 96 k-points, spin-polarised): 24 s on 16 vCPUs (AMD EPYC).", "PBEsol+U search for the lowest filling of the orbitals (40 atoms, 8 k-points, spin-polarised, light settings): 55 s on 4 vCPUs (AMD EPYC).", "PBEsol+U relaxation (40 atoms, 24 k-points, spin-polarised, 6 steps): 29 s on 16 vCPUs (AMD EPYC).", "PBEsol+U single point with band energies, 3 runs (40 atoms, 96 k-points, spin-polarised): from 17 s (bands at 11 k-points) to 52 s (bands at 82 k-points) on 16 vCPUs (AMD EPYC), summing to 1.7 min.", "PBEsol+U DFPT Γ-point phonons, permittivity and Born charges with their ground state (40 atoms, 36 k-points, 144-point k-mesh for the field's response in a reduced basis, spin-polarised): 74 min on 32 vCPUs (AMD EPYC).", "Together these used 185 vCPU-hours."]}}